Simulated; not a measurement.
{"formula": "Sc6MgAl", "space_group": "P4/mmm", "property": "orbital make-up of the electronic states", "method": {"name": "r²SCAN, with Löwdin's projections of the states", "program": "our DFT code", "known_error": "In our tests on 61 crystals, our DFT code and VASP agreed within 0.05 eV on a centre and 1 point on a share nine times in ten, but another choice of orbitals often changes a share by 10 to 60% of itself, and typically moves a centre by 0.1 eV, or by 0.3 for an early metal's d and 0.7 for a metal's p."}, "notes": ["Our DFT code projects the states on free atoms' orbitals, made orthogonal by Löwdin's method, and our own script averages over energy, so counts and shares are approximate.", "A shell's centre is the mean energy of the middle 80% of its filled states, over all its element's atoms, and its marks are the means around their 10% and 90% points. Its count includes its share of the bonds, so a formally empty shell has one too.", "Energies are from the Fermi level, and states are counted down to −17 eV. A shell may have gaps between its marks, so its centre is a mean and needn't be a level. Weight in a distant band can pull a mark far out, and the centre too.", "Densities of states are of both spins, and are converged to about 5%, except beside narrow peaks and in dips. Those at the Fermi level are averaged over about 0.1 eV, so beside a steep edge they take in its tail.", "The rest of the states lies in shells that aren't named, such as most elements' outer s, or in no orbital, as between the atoms. Most metals' empty p shells aren't projected on, so their neighbours' counts and shares take in part of that weight.", "The d shell of Sc is wide enough to take in part of the neighbours' states, so its weight in the filled states and at the Fermi level can be too high.", "The remaining notes are on the crystal's structure and ground state.", "r²SCAN can give a metal moments that are too large, or that the real one lacks, and can choose the wrong order."], "structure": {"cell": {"a": 4.5, "c": 9.132}, "sites": [["Sc", "1a", 0, 0, 0], ["Sc", "1b", 0, 0, 0.5], ["Sc", "4i", 0, 0.5, 0.2615], ["Mg", "1c", 0.5, 0.5, 0], ["Al", "1d", 0.5, 0.5, 0.5]], "relaxed_in": "r²SCAN", "starting_structure": "a calculated one from the Alexandria database"}, "values": {"filled_shells": {"Sc 3d": {"electrons_per_atom": 1.9, "centre_eV": -0.93, "lower_mark_eV": -2.5, "upper_mark_eV": -0.2}, "Al 3p": {"electrons_per_atom": 2.9, "centre_eV": -1.78, "lower_mark_eV": -3.4, "upper_mark_eV": -0.6}}, "states_at_the_fermi_level_per_eV_per_atom": 1.0, "mean_states_per_eV_per_atom_in_ranges_from_the_fermi_level": {"−1.5 to 0 eV": 1.02, "−0.3 to 0 eV": 1.06, "0 to 0.3 eV": 0.84, "0 to 1.5 eV": 1.19}, "shares_at_the_fermi_level_percent": {"Sc 3d": 85, "Al 3p": 2, "the rest": 12}, "states_at_the_fermi_level_per_eV_per_atom_of_its_element": {"Sc 3d": 1.14, "Al 3p": 0.19}}, "ground_state": {"method": "r²SCAN", "program": "our DFT code", "energy_above_hull_meV_per_atom": 48, "magnetic_order": "ferromagnetic"}, "notes_on_the_results": {"notes": ["Within 1.5 eV of the Fermi level the density of states, per eV and atom and averaged over about 0.1 eV, is highest (1.59) at +1.00 eV. Within 1.5 eV of the Fermi level it is lowest (0.66) at −1.30 eV."]}, "run_times": {"this_property": ["Our DFT code, r²SCAN single point with density of states (8 atoms, 256 k-points, 1,800-point k-mesh for the density of states, spin-polarised): 28 s on 16 vCPUs (AMD EPYC)."]}}